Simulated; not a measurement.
{"formula": "SrAsF5", "space_group": "Pbcm", "property": "electric field gradients and quadrupole couplings", "method": {"name": "r²SCAN", "program": "dft", "known_error": "In our tests on 74 crystals, 83 quadrupole couplings of various elements lay typically 10% from the measured ones, and within 25% four times in five, though small ones can be far off."}, "notes": ["The gradients are for atoms at rest. Vzz is the tensor's principal value of largest size. A coupling is the size of eQVzz/h, for the isotope's tabulated quadrupole moment Q (Stone, IAEA, INDC(NDS)-0833, 2021). A site's number counts its element's sites in the structure's order.", "The remaining notes are on the crystal's structure and ground state.", "The gap of a halide in r²SCAN is typically 25 to 35% too narrow, by our tests."], "caution": "Some of these results are doubtful; see the notes after them.", "values": {"sites": {"Sr": {"Vzz_1e21_V_per_m2": 0.6, "asymmetry": 0.8, "isotope": "87Sr", "quadrupole_coupling_size_MHz": 4.44, "highest_NQR_line_MHz": 0.7}, "As": {"Vzz_1e21_V_per_m2": -20.0, "asymmetry": 0.11, "Vzz_axis": "towards a neighbouring F", "isotope": "75As", "quadrupole_coupling_size_MHz": 151, "highest_NQR_line_MHz": 75.5}, "F1": {"Vzz_1e21_V_per_m2": 16.5, "asymmetry": 0.22}, "F2": {"Vzz_1e21_V_per_m2": 9.76, "asymmetry": 0.19}, "F3": {"Vzz_1e21_V_per_m2": 9.69, "asymmetry": 0.19}}}, "structure": {"cell": {"a": 4.407, "b": 8.725, "c": 10.788}, "sites": [["Sr", "4c", -0.0096, 0.25, 0], ["As", "4d", 0.3697, 0.5653, 0.25], ["F", "4d", 0.089, 0.7144, 0.25], ["F", "8e", 0.0982, 0.0108, 0.6176], ["F", "8e", 0.5257, 0.6968, 0.1153]], "relaxed_in": "r²SCAN", "starting_structure": "a guess, made by putting other elements into another crystal's structure, and relaxing or resizing it with learned potentials"}, "ground_state": {"method": "r²SCAN", "program": "dft", "energy_above_hull_meV_per_atom": 28, "magnetic_order": "none"}, "notes_on_the_results": {"notes": ["Among the atoms of As, Vzz lies along 2 different directions.", "By Löwdin's projections, As's p orbital along the axis of Vzz holds 0.71 electrons, and the two across it 0.50 each on average. These counts move charge from anions to cations, so they compare only between sites with like neighbours, and to about 0.03 electron. In our tests such counts followed large changes of a gradient, but not always those of about 10%.", "Where the asymmetry is near 1, Vzz's sign and axis say little."]}, "run_times": {"this_property": ["r²SCAN single point with electric field gradients (28 atoms, 108 k-points): 11 s on 16 vCPUs (AMD EPYC).", "r²SCAN single point (28 atoms, 108 k-points): 19 s on 16 vCPUs (AMD EPYC).", "Together these used 8.0 vCPU-minutes."]}}